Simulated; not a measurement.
{"formula": "CuFeAlO4", "space_group": "P2_1", "property": "lattice thermal conductivity", "of": {"temperature_K": 300}, "method": {"name": "the phonons' Boltzmann equation with three-phonon, four-phonon and isotope scattering but none by spins, and wave-like tunnelling between branches, on forces from r²SCAN+U", "program": "The DFT code, phono3py 4.13 and FourPhonon 1.3, with our own scripts for the force constants", "known_error": "In our test of r²SCAN near 300 K on 44 crystals that are bonded in three dimensions, it lay typically 13% above single crystals' measured values and 50% above polycrystals', and one in ten was off by a factor of 2. None of those was a metal or a magnet, or held hydrogen."}, "notes": ["The crystal is taken as perfectly ordered, and any mixing of its elements on one kind of site, as in a solid solution, would usually lower the conductivity, and greatly if their masses differ widely.", "The conductivity is a mean over directions, for the perfect lattice as it is at 0 K, whether or not that survives to this temperature.", "The force constants were fitted to the forces in 70 randomly displaced supercells, with Born charges found by perturbation theory with PBEsol+U, on the crystal as relaxed in that, with a U of 7 eV on Cu and 3.5 eV on Fe.", "The forces are those of the antiferromagnetic state that was calculated, at 0 K. Heat that the spins carry is left out, and so is their scattering of phonons. That scattering would lower the lattice's part, above all where the spins are disordered. In our test at 300 K, MnF₂, MnO and MnTe, and NiO and Fe₂O₃ with a U, came out at 0.7 to 1.4 times their measured conductivities, but Cr₂O₃ at 3.4 times.", "The strongest bonds set the cubic forces' share, which says little of a loosely held atom.", "The carriers' medians are weighted by the heat that each mode carries, and that of the free path needn't be the product of the other two. These medians follow whichever modes still carry the heat, so more scattering can raise them.", "Branches are counted from the lowest at each wavevector.", "The phonons' mesh has 245 wavevectors, and a listed mode's share of the heat is that of all its equivalent wavevectors together. The modes nearest Γ also stand for the longer waves that the mesh misses, so their shares, and those of the lowest frequencies, depend on the mesh.", "Tunnelling between branches is in the conductivity, and is left out of the shares of the heat and of the medians.", "An element's sites are numbered in the order in which the structure lists them.", "The heat capacity and the diffusivity too are the vibrations' alone.", "Wavevectors q are in the reciprocal axes of the conventional cell.", "The remaining notes are on the crystal's structure and ground state.", "r²SCAN binds monovalent Cu in oxides too weakly against divalent Cu and the metal, by about 0.1 eV for each Cu atom in our test against measurement. So it makes Cu₂O unstable against CuO and Cu, though the real one is stable.", "r²SCAN+U can choose the wrong magnetic order, or give one to a crystal that really has none."], "caution": "The crystal's structure or ground state is in some doubt; see the notes after the results.", "structure": {"cell": {"a": 5.733, "b": 8.369, "c": 5.788, "beta": 91.06}, "sites": [["Cu", "2a", 0.0025, 0, 0.2526], ["Cu", "2a", 0.2484, 0.7437, 0.5017], ["Fe", "2a", 0.2467, 0.1199, 0.7528], ["Fe", "2a", 0.2586, 0.3771, 0.2437], ["Al", "2a", 0.2495, 0.7489, 0.0012], ["Al", "2a", 0.497, 0.4966, 0.7495], ["O", "2a", 0.0141, 0.762, 0.7784], ["O", "2a", 0.0346, 0.7332, 0.2433], ["O", "2a", 0.258, 0.4944, 0.5249], ["O", "2a", 0.2634, 0.5183, 0.9782], ["O", "2a", 0.2626, 0.9816, 0.0208], ["O", "2a", 0.2678, 0.0008, 0.4738], ["O", "2a", 0.4763, 0.7324, 0.7571], ["O", "2a", 0.4979, 0.7667, 0.2231]], "relaxed_in": "r²SCAN+U (U = 2.5 eV on Fe)", "starting_structure": "a calculated one from the Open Quantum Materials Database"}, "values": {"conductivity_W_per_m_K": 7.5, "conductivity_by_axis_W_per_m_K": {"a": 8.8, "b": 7.3, "c": 6.2}, "isotopically_pure_conductivity_W_per_m_K": 7.5, "conductivity_in_100_nm_grains_W_per_m_K": 4.3, "conductivity_by_axis_within_one_100_nm_grain_W_per_m_K": {"a": 4.9, "b": 4.0, "c": 3.8}, "frequency_below_which_heat_is_carried_in_100_nm_grains_cm-1": {"50%": 85, "90%": 188}, "percent_of_heat_by_the_lowest_three_branches_in_100_nm_grains": 72, "lattice_thermal_diffusivity_mm2_per_s": 2.4, "isochoric_heat_capacity_MJ_per_m3_K": 3.09, "heat_carriers": {"median_free_path_nm": 81, "median_speed_km_per_s": 4.1, "median_lifetime_ps": 14, "percent_of_heat_capacity_that_carries_half_the_heat": 0.3}, "frequency_below_which_heat_is_carried_cm-1": {"50%": 66, "90%": 129}, "percent_of_heat_by_frequency_cm-1": {"0 to 40": 26, "40 to 60": 15, "60 to 80": 23, "80 to 100": 15, "100 to 120": 8, "120 to 140": 4, "140 to 160": 2, "160 to 180": 1, "180 to 200": 1, "over 200": 5}, "percent_of_heat_by_branch": {"1": 21, "2": 41, "3": 23, "4": 5, "5": 2, "6": 1, "7 to 84": 8}, "modes_that_carry_the_most_heat": [{"branch": 2, "at": "q = (1/7, 0, 0)", "equivalent_wavevectors": 2, "frequency_cm-1": 37, "speed_km_per_s": 4.4, "lifetime_ps": 110, "percent_of_heat": 7.4}, {"branch": 3, "at": "q = (1/7, 0, 0)", "equivalent_wavevectors": 2, "frequency_cm-1": 68, "speed_km_per_s": 8.0, "lifetime_ps": 24, "percent_of_heat": 5.2}, {"branch": 1, "at": "q = (0, 1/5, 0)", "equivalent_wavevectors": 2, "frequency_cm-1": 34, "speed_km_per_s": 4.2, "lifetime_ps": 88, "percent_of_heat": 5.0}, {"branch": 2, "at": "q = (0, 1/5, 0)", "equivalent_wavevectors": 2, "frequency_cm-1": 35, "speed_km_per_s": 4.3, "lifetime_ps": 83, "percent_of_heat": 5.0}, {"branch": 2, "at": "q = (0, 0, 1/7)", "equivalent_wavevectors": 2, "frequency_cm-1": 36, "speed_km_per_s": 4.3, "lifetime_ps": 71, "percent_of_heat": 4.3}, {"branch": 2, "at": "q = (0, 1/5, 1/7)", "equivalent_wavevectors": 4, "frequency_cm-1": 44, "speed_km_per_s": 3.9, "lifetime_ps": 40, "percent_of_heat": 3.4}, {"branch": 2, "at": "q = (1/7, 1/5, 0)", "equivalent_wavevectors": 4, "frequency_cm-1": 44, "speed_km_per_s": 3.9, "lifetime_ps": 33, "percent_of_heat": 2.9}, {"branch": 3, "at": "q = (1/7, 1/5, 0)", "equivalent_wavevectors": 4, "frequency_cm-1": 90, "speed_km_per_s": 7.4, "lifetime_ps": 9.1, "percent_of_heat": 2.8}], "heat_capacity_weighted_anharmonic_linewidth_percent_of_frequency": 2.2, "cubic_forces_at_classical_thermal_displacements_percent_of_harmonic": 15, "four_phonon_percent_of_heat_carrying_phonons_scattering": 9, "tunnelling_percent_of_conductivity": 9}, "ground_state": {"method": "r²SCAN+U", "program": "dft", "energy_above_hull_meV_per_atom": 53, "magnetic_order": "antiferromagnetic"}, "notes_on_the_results": {"notes": ["The conductivity would be 11% higher without four-phonon scattering, and unchanged in the relaxation-time approximation.", "Our own correction for the longest sound waves, which phono3py's mesh samples poorly, gives 20% of the conductivity.", "The grains' walls are taken to scatter every phonon. The conductivity in grains includes 0.65 W/(m K) of tunnelling, which was calculated again with the walls' scattering added to the modes' widths. The values by axis within one grain include tunnelling.", "Tunnelling isn't calculated again for the mean values without four-phonon scattering and with one isotope of each element, but is held at 0.64 W/(m K).", "By the fitted force constants, the lowest optical mode at Γ is 126 cm⁻¹, with 40% of its kinetic energy on Cu (29% on Cu1 and 11% on Cu2), 35% on Fe (18% on Fe2 and 16% on Fe1) and 22% on O; and the lowest mode of the waves that double the cell, at q = (0, 1/2, 1/2), is 52 cm⁻¹, with 47% of its kinetic energy on O (11% on O6), 25% on Cu (17% on Cu1), 18% on Fe (11% on Fe1) and 11% on Al. A mode can be low because its atoms are heavy, so these shares needn't show which atom is held most loosely. But a separate calculation by frozen waves gave 39 cm⁻¹ for the lowest mode of the waves that double the cell. So at least one of the two calculations is off there, and the conductivity may be too.", "A separate calculation of its harmonic spectrum, by frozen waves, found no imaginary mode at its own wavevectors.", "The remaining notes are on the crystal's structure and ground state.", "The crystal's relaxation began in space group P4_122 with 28 atoms in the primitive cell, and didn't keep that symmetry.", "The crystal has moments on Cu, which has no U, and in our tests on such compounds the gap in r²SCAN+U was typically a third of HSE06's."]}, "run_times": {"this_property": ["Drawing of randomly displaced supercells: 13 s on 4 vCPUs (AMD EPYC).", "r²SCAN+U single point, 74 runs (spin-polarised): from 85 s (224 atoms, 3 k-points) to 15 min (280 atoms, 6 k-points) on 16 vCPUs, summing to 6.8 h.", "PBEsol+U single point, 3 runs (56 atoms, spin-polarised): from 26 s (16 k-points) to 78 s (72 k-points) on 16 vCPUs (Intel Xeon), summing to 2.3 min.", "PBEsol+U search for the lowest filling of the orbitals (56 atoms, 4 k-points, spin-polarised, light settings): 69 s on 16 vCPUs (Intel Xeon).", "PBEsol+U relaxation (56 atoms, 16 k-points, spin-polarised, 9 steps): 77 s on 16 vCPUs (Intel Xeon).", "PBEsol+U single point with band energies, 2 runs (56 atoms, 72 k-points, spin-polarised): 1.9 min (bands at 31 k-points) and 3.8 min (bands at 54 k-points) on 16 vCPUs (Intel Xeon).", "PBEsol+U DFPT permittivity and Born charges with their ground state (56 atoms, 36 k-points, further k-points of its own for the field's response, spin-polarised): 7.8 min on 16 vCPUs (Intel Xeon).", "phono3py and FourPhonon, phonon Boltzmann transport with three-phonon scattering and randomly sampled four-phonon processes, after a fit of force constants to given forces (28 atoms, 245 three-phonon q-points): 24 min on 32 vCPUs (AMD EPYC).", "Together these used 126 vCPU-hours."]}}